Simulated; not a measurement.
{"material": "amorphous SiO₂/largely crystalline HfO₂ with an oxide layer of 75% Pb and 25% Sr", "family": "dipole layers between amorphous silica and largely crystalline hafnia", "design": {"dopant": "Pb", "codopant": "Sr", "share": 25}, "added_cations_1e14_per_cm2": {"Pb": 5.44, "Sr": 1.81}, "method": "Learned potentials made this structure. NEP89 quenched the two films, and PET-MAD relaxed them, and then, with every mass set to 25 u, melted the middle of the stack at 5000 K, held it at 3200 K for 4.5 ps, cooled it to 1400 K in 9 ps and then to 100 K, and relaxed it. r²SCAN at 500 eV (PAW, Γ point, dipole correction) then relaxed it for up to 12 steps, towards 0.12 eV/Å. Atoms tagged 0 stayed where the potentials put them, and those tagged 2 moved as one body. The undoped stacks' and crystalline oxides' values were calculated beforehand in the DFT code, with the same PAW files. A threshold shift is the vacuum step of a blank, which is the same stack with a layer of HfO₂, less this stack's.", "check_against_measurements": "This method missed its check: for six elements, differences between mean shifts were 0.32 V off, where 0.25 was allowed and predicting no change gives 0.44. That supports a large change's direction, and not its size. The other quantities are unchecked. No measured shift was compared for Pb. Measured with Sr alone, in other stacks: the most negative of five caps of unknown dose (Kirsch et al., Applied Physics Letters, 2008), whose shifts were 0.25 to 0.6 V in size (Sivasubramani et al., VLSI Symposium 2007).", "limits": "There is no silicon channel, gate metal or fixed charge, and the layer was put at the interface by hand. The potentials have no explicit long-range electrostatics. PET-MAD's energies favour large dipoles more than r²SCAN's do, so it probably exaggerates differences between layers. The slab's free faces can set its gap. The melt's height is fixed by an assumed volume for each oxide, which the added thickness mostly repeats.", "note": "This is one small glass. Its step scatters from glass to glass by 0.6 to 1.2 V, depending on the layer, so only the mean of many is a prediction. A state's shares are as the DFT code divides it among the atoms, and another division would give other shares.", "zero_of_the_shifts": "The blank only adds HfO₂ to HfO₂, which should shift nothing, yet its vacuum step lies 0.26 ± 0.05 V from that of the stack with no layer, for an unknown cause. So the zero of these shifts is unsure by about that much, and those from the blank were mostly more negative than the measured ones.", "threshold_shift_of_all_cells_V": {"mean": -1.01, "standard_error": 0.082, "cells": 128, "mean_from_the_stack_with_no_layer": -0.745}, "r2SCAN": {"vacuum_step_hafnia_less_silica_eV": 0.139, "slab_gap_eV": 3.245, "highest_filled_state_shares": {"O": 0.95, "Si": 0.0, "Hf": 0.05, "Pb": 0.0, "Sr": 0.0}, "lowest_empty_state_shares": {"O": 0.41, "Si": 0.01, "Hf": 0.07, "Pb": 0.5, "Sr": 0.0}, "threshold_shift_V": -1.632, "largest_force_left_eV_per_angstrom": 0.089, "dopants": {"Pb": {"effective_coordination_number": 3.52, "oxygen_bond_angstrom": 2.367, "share_of_its_oxygens_on_Si": 0.33, "share_of_its_oxygens_on_Hf": 0.72}, "Sr": {"effective_coordination_number": 6.33, "oxygen_bond_angstrom": 2.593, "share_of_its_oxygens_on_Si": 0.36, "share_of_its_oxygens_on_Hf": 0.79}}, "Si_O_Si_bridges": 44, "oxygens_on_one_Si": 8, "O_O_bonds": 0}, "HSE06_on_that_structure": {"vacuum_step_hafnia_less_silica_eV": 0.148, "slab_gap_eV": 4.11}, "structure_from_the_learned_potentials": {"cell_angstrom": [10.5, 10.5, 30.0], "elements": "O Si Si O O Si Si O O Si O O Si O O O O O Si O O O O O O O O O Si O O Si O O O Si Si O O O Si O O O Si O O Si O O Si Si Si O Si O O O O Si O O Si Si Si O Si Si O O O O Hf Hf O Hf Hf O O O Hf Hf O O O O O O O O O O Hf O O O Hf Hf Hf O O O O O O Hf O Hf O O O O O O O O O Hf Hf Hf O O O Hf O O O Hf O O Hf Hf Hf O O Hf O O Hf O O Hf O Hf O O Pb O O O Pb Sr Pb O Sr Pb Pb O O Pb", "tags": "1000101111101001001100001010101011101111000010000101110001101010001001101211121122121222121222211212211122211212112222212111111212112122221111221111111111111111", "positions_angstrom": [[10.26, 0.055, 10.174], [2.773, 7.508, 6.299], [5.548, 6.995, 7.104], [3.584, 1.217, 8.044], [2.214, 2.372, 12.867], [3.217, 6.475, 8.81], [10.471, 5.017, 10.778], [0.932, 0.038, 12.822], [4.202, 10.349, 10.338], [4.622, 9.943, 11.861], [8.38, 2.47, 9.454], [2.497, 7.604, 7.899], [1.522, 2.612, 11.406], [8.548, 8.969, 6.142], [0.393, 4.509, 6.878], [1.99, 7.974, 12.567], [6.854, 7.806, 7.616], [10.115, 5.268, 9.241], [3.768, 1.275, 9.646], [4.732, 8.396, 12.234], [9.142, 8.653, 8.712], [6.147, 5.694, 6.342], [2.276, 0.732, 5.912], [8.913, 0.657, 7.679], [1.306, 4.12, 10.957], [10.33, 0.14, 5.534], [0.0, 2.041, 11.593], [8.212, 4.478, 7.585], [10.288, 0.441, 11.741], [4.796, 1.503, 5.762], [9.156, 4.298, 11.421], [2.027, 4.667, 6.832], [2.842, 6.804, 10.351], [8.807, 10.499, 12.286], [4.968, 2.284, 10.08], [0.05, 9.358, 9.132], [5.334, 3.85, 9.792], [2.364, 1.773, 10.304], [6.094, 0.111, 12.284], [7.513, 6.825, 19.937], [6.69, 4.342, 7.043], [7.545, 0.778, 5.418], [4.416, 7.71, 6.147], [2.776, 3.269, 6.422], [7.464, 0.554, 11.564], [5.593, 3.934, 8.185], [2.401, 5.958, 5.864], [9.656, 5.201, 7.694], [9.346, 6.672, 7.083], [7.542, 2.176, 11.904], [8.824, 0.057, 6.147], [2.228, 0.84, 13.468], [1.557, 7.417, 11.16], [0.94, 8.421, 10.065], [1.202, 10.078, 6.239], [2.55, 5.073, 8.32], [4.798, 6.534, 8.464], [0.318, 6.392, 11.489], [4.354, 4.81, 10.574], [6.364, 1.635, 6.175], [6.784, 4.22, 10.49], [6.475, 1.238, 7.757], [8.058, 3.298, 10.809], [3.366, 1.736, 6.529], [7.773, 1.135, 8.741], [0.888, 9.844, 7.83], [6.152, 10.382, 16.392], [8.456, 7.984, 7.407], [6.737, 3.186, 5.93], [4.841, 10.443, 15.418], [7.371, 0.189, 9.999], [1.851, 8.677, 5.646], [2.899, 5.611, 18.84], [4.516, 2.178, 24.156], [3.821, 0.206, 18.419], [3.679, 1.378, 16.493], [1.988, 0.818, 19.344], [2.764, 1.03, 24.58], [5.85, 1.29, 17.238], [6.746, 3.968, 15.356], [2.762, 10.096, 23.053], [6.268, 10.094, 23.051], [6.308, 5.783, 17.136], [4.515, 3.431, 22.574], [6.031, 9.174, 17.491], [6.267, 8.721, 24.521], [9.766, 8.72, 24.532], [8.026, 8.683, 22.569], [9.914, 7.334, 20.583], [2.763, 6.282, 24.581], [7.918, 0.138, 18.991], [4.515, 0.707, 22.765], [9.763, 4.84, 23.057], [8.015, 5.959, 22.761], [6.266, 1.029, 24.579], [2.767, 2.275, 20.522], [8.244, 8.807, 20.264], [4.515, 7.429, 24.153], [5.859, 0.162, 19.174], [1.007, 8.683, 22.569], [8.018, 3.433, 22.572], [9.795, 9.909, 20.931], [5.866, 1.861, 20.146], [4.528, 4.228, 18.764], [1.014, 0.71, 22.764], [2.762, 4.842, 23.059], [4.514, 5.956, 22.766], [0.96, 8.651, 20.417], [4.493, 6.948, 19.081], [6.267, 3.471, 24.527], [0.266, 1.944, 19.736], [8.017, 0.71, 22.761], [1.917, 7.31, 19.232], [2.119, 2.022, 17.592], [1.014, 3.432, 22.577], [2.761, 8.722, 24.521], [6.265, 6.281, 24.58], [8.017, 2.177, 24.154], [6.265, 4.843, 23.056], [6.039, 5.71, 19.243], [4.516, 8.681, 22.569], [0.992, 4.683, 18.709], [9.231, 5.652, 17.116], [4.872, 4.925, 15.822], [5.973, 4.667, 20.953], [7.78, 4.367, 18.92], [9.812, 4.592, 20.82], [8.017, 7.429, 24.152], [7.54, 0.005, 15.616], [9.761, 3.469, 24.531], [7.963, 4.155, 16.938], [1.056, 3.579, 20.481], [1.012, 7.43, 24.154], [2.795, 4.788, 20.81], [9.762, 6.277, 24.581], [9.765, 10.091, 23.055], [9.765, 1.026, 24.582], [1.013, 5.957, 22.765], [4.529, 3.248, 20.538], [4.222, 3.021, 15.572], [3.242, 5.645, 16.828], [9.29, 5.958, 19.287], [2.765, 3.472, 24.532], [1.014, 2.176, 24.159], [2.279, 0.839, 15.063], [4.648, 5.927, 14.138], [0.876, 3.657, 16.61], [3.589, 0.162, 12.888], [9.275, 2.679, 16.904], [2.463, 9.995, 20.864], [3.342, 8.459, 17.729], [8.329, 2.328, 20.415], [7.866, 7.624, 16.515], [8.915, 8.109, 18.34], [6.264, 1.922, 14.26], [5.536, 6.174, 11.946], [9.429, 0.281, 17.29], [0.964, 9.75, 18.675], [6.385, 9.598, 20.765], [3.412, 7.988, 14.141]]}, "structure_after_r2SCAN": {"cell_angstrom": [10.5, 10.5, 30.0], "elements": "O Si Si O O Si Si O O Si O O Si O O O O O Si O O O O O O O O O Si O O Si O O O Si Si O O O Si O O O Si O O Si O O Si Si Si O Si O O O O Si O O Si Si Si O Si Si O O O O Hf Hf O Hf Hf O O O Hf Hf O O O O O O O O O O Hf O O O Hf Hf Hf O O O O O O Hf O Hf O O O O O O O O O Hf Hf Hf O O O Hf O O O Hf O O Hf Hf Hf O O Hf O O Hf O O Hf O Hf O O Pb O O O Pb Sr Pb O Sr Pb Pb O O Pb", "tags": "1000101111101001001100001010101011101111000010000101110001101010001001101211121122121222121222211212211122211212112222212111111212112122221111221111111111111111", "positions_angstrom": [[10.233, 0.078, 10.128], [2.773, 7.508, 6.299], [5.548, 6.995, 7.104], [3.584, 1.217, 8.044], [2.171, 2.339, 12.817], [3.217, 6.475, 8.81], [10.456, 5.008, 10.779], [0.89, -0.003, 12.739], [4.196, 10.343, 10.286], [4.59, 9.928, 11.814], [8.377, 2.47, 9.446], [2.497, 7.604, 7.899], [1.478, 2.585, 11.371], [8.548, 8.969, 6.142], [0.393, 4.509, 6.878], [1.952, 7.981, 12.569], [6.854, 7.806, 7.616], [10.115, 5.268, 9.241], [3.742, 1.277, 9.644], [4.701, 8.383, 12.17], [9.142, 8.653, 8.712], [6.147, 5.694, 6.342], [2.276, 0.732, 5.912], [8.913, 0.657, 7.679], [1.281, 4.099, 10.934], [10.33, 0.14, 5.534], [-0.055, 2.033, 11.571], [8.212, 4.478, 7.585], [10.24, 0.43, 11.7], [4.796, 1.503, 5.762], [9.139, 4.295, 11.417], [2.027, 4.667, 6.832], [2.804, 6.806, 10.337], [8.773, 10.453, 12.243], [4.913, 2.309, 10.089], [0.05, 9.358, 9.132], [5.317, 3.864, 9.795], [2.313, 1.747, 10.264], [6.046, 0.113, 12.252], [7.3, 6.938, 19.696], [6.69, 4.342, 7.043], [7.545, 0.778, 5.418], [4.416, 7.71, 6.147], [2.776, 3.269, 6.422], [7.428, 0.535, 11.556], [5.593, 3.934, 8.185], [2.401, 5.958, 5.864], [9.656, 5.201, 7.694], [9.346, 6.672, 7.083], [7.535, 2.154, 11.893], [8.824, 0.057, 6.147], [2.17, 0.8, 13.397], [1.537, 7.415, 11.166], [0.911, 8.417, 10.074], [1.202, 10.078, 6.239], [2.55, 5.073, 8.32], [4.798, 6.534, 8.464], [0.302, 6.381, 11.492], [4.354, 4.858, 10.548], [6.364, 1.635, 6.175], [6.767, 4.193, 10.499], [6.475, 1.238, 7.757], [8.047, 3.284, 10.811], [3.366, 1.736, 6.529], [7.773, 1.135, 8.741], [0.888, 9.844, 7.83], [5.981, 10.412, 16.244], [8.456, 7.984, 7.407], [6.737, 3.186, 5.93], [4.682, 10.479, 15.263], [7.351, 0.187, 9.983], [1.851, 8.677, 5.646], [2.675, 5.713, 18.645], [4.263, 2.291, 23.96], [3.628, 0.335, 18.271], [3.523, 1.439, 16.366], [1.766, 0.947, 19.159], [2.512, 1.143, 24.384], [5.692, 1.354, 17.038], [6.581, 4.08, 15.146], [2.509, 10.209, 22.856], [6.015, 10.207, 22.855], [6.098, 5.878, 16.941], [4.262, 3.544, 22.378], [5.831, 9.238, 17.366], [6.014, 8.834, 24.325], [9.512, 8.833, 24.336], [7.773, 8.796, 22.373], [9.681, 7.452, 20.382], [2.51, 6.395, 24.385], [7.692, 0.259, 18.847], [4.262, 0.82, 22.569], [9.51, 4.954, 22.861], [7.762, 6.072, 22.565], [6.013, 1.142, 24.383], [2.527, 2.396, 20.338], [8.009, 8.916, 20.088], [4.262, 7.542, 23.957], [5.65, 0.265, 19.022], [0.754, 8.796, 22.373], [7.764, 3.546, 22.376], [9.563, 10.016, 20.728], [5.634, 1.976, 19.963], [4.3, 4.327, 18.565], [0.761, 0.823, 22.568], [2.509, 4.955, 22.863], [4.261, 6.069, 22.57], [0.729, 8.766, 20.235], [4.267, 7.041, 18.905], [6.014, 3.584, 24.331], [0.036, 2.067, 19.509], [7.764, 0.823, 22.565], [1.688, 7.416, 19.04], [1.935, 2.126, 17.392], [0.761, 3.545, 22.381], [2.508, 8.835, 24.325], [6.012, 6.394, 24.384], [7.764, 2.29, 23.958], [6.012, 4.956, 22.86], [5.827, 5.806, 19.041], [4.263, 8.794, 22.373], [0.788, 4.776, 18.5], [9.068, 5.784, 16.93], [4.693, 4.983, 15.68], [5.745, 4.774, 20.749], [7.572, 4.47, 18.7], [9.576, 4.707, 20.613], [7.764, 7.542, 23.956], [7.372, -0.004, 15.469], [9.508, 3.582, 24.334], [7.809, 4.289, 16.731], [0.821, 3.693, 20.287], [0.759, 7.543, 23.957], [2.557, 4.901, 20.6], [9.509, 6.39, 24.385], [9.512, 10.204, 22.858], [9.512, 1.139, 24.386], [0.76, 6.07, 22.569], [4.295, 3.359, 20.354], [4.066, 3.076, 15.43], [3.044, 5.753, 16.616], [9.087, 6.073, 19.093], [2.512, 3.584, 24.336], [0.761, 2.289, 23.963], [2.156, 0.777, 14.981], [4.511, 5.977, 13.978], [0.697, 3.778, 16.393], [3.527, 0.139, 12.8], [9.102, 2.818, 16.666], [2.223, 10.114, 20.667], [3.126, 8.562, 17.581], [8.085, 2.471, 20.223], [7.703, 7.745, 16.291], [8.705, 8.27, 18.124], [6.157, 1.982, 14.213], [5.552, 6.214, 11.956], [9.283, 0.351, 17.207], [0.743, 9.868, 18.489], [6.134, 9.684, 20.586], [3.385, 8.026, 14.141]]}, "run_times": ["melt and quench of 2 cells with the learned potential PET-MAD, 64 runs (160 atoms): 2,044 to 4,398 s each on 4 vCPUs (AMD EPYC, Intel Xeon).", "r²SCAN relaxation, 128 runs (160 atoms): 132 to 1,260 s each on 16 vCPUs (AMD EPYC, Intel Xeon).", "HSE06 single point, 4 runs (160 atoms): 402 to 963 s each on 16 vCPUs (AMD EPYC, Intel Xeon)."]}